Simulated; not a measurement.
{"formula": "Ag2Ti4O9", "space_group": "C2/m", "property": "point defect", "of": {"defect": "Nb on Ti's site", "site": ["Ti", "4i", 0.3853, 0, 0.1445]}, "method": {"name": "DD-RSH-CAM supercell at one k-point, with the atoms held where r²SCAN left them after a search in PBEsol, and corrected for its size", "program": "Our DFT code for the hybrid's energies, with VASP 6.6.1 for the search and the defect's orbitals, our DFT code for the band gap and the permittivities, and pydefect 0.10.1 for the correction", "known_error": "Seventeen donors' levels were 0.19 eV from measured ones on average, but the six deeper than 0.1 eV were 0.4 off and the worst 1.7. Those checks against measurement, and any on this hybrid's levels in the notes, took its energies from VASP, and weren't repeated with our DFT code's, which are used here."}, "notes": ["Where Nb has a partly filled d or f shell, its levels are less sure, since its structures and spins are r²SCAN's, and a hybrid too can misplace such a shell.", "Only the nearest neighbours are listed, so longer bonds may be left out.", "The remaining notes are on the crystal's structure and ground state.", "r²SCAN puts Cu's and Ag's filled d levels too high, so such a compound's gap is typically 0.8 to 1.5 eV too narrow, and can close."], "caution": "Some of these results are doubtful; see the notes after them.", "values": {"host_band_gap_eV": 4.24, "stable_charges": [1, 0], "further_charges_may_be_stable": true, "transition_levels": [{"charges": "+1/0", "above_valence_band_eV": 3.03, "below_conduction_band_eV": 1.21}]}, "structure": {"cell": {"a": 17.57, "b": 3.721, "c": 12.132, "beta": 110.14}, "sites": [["Ag", "4i", 0.0187, 0, 0.3801], ["Ag", "4i", 0.0597, 0, 0.1585], ["Ti", "4i", 0.2564, 0, 0.8363], ["Ti", "4i", 0.3017, 0, 0.6086], ["Ti", "4i", 0.3454, 0, 0.3821], ["Ti", "4i", 0.3853, 0, 0.1445], ["O", "4i", 0.1439, 0, 0.8436], ["O", "4i", 0.1873, 0, 0.6332], ["O", "4i", 0.229, 0, 0.4209], ["O", "4i", 0.2709, 0, 0.2057], ["O", "4i", 0.3188, 0, 0.9817], ["O", "4i", 0.3437, 0, 0.7665], ["O", "4i", 0.3881, 0, 0.5509], ["O", "4i", 0.4306, 0, 0.3354], ["O", "4i", 0.4813, 0, 0.1366]], "relaxed_in": "r²SCAN", "starting_structure": "a calculated one from the Materials Cloud three-dimensional crystals database, as copied in the data set Massive Atomic Diversity"}, "ground_state": {"method": "r²SCAN", "program": "our DFT code", "energy_above_hull_meV_per_atom": 20, "magnetic_order": "none"}, "notes_on_the_results": {"notes": ["Charges from +1 to −1 were calculated, in a supercell of 90 atoms whose images lie 10.4 Å apart. There, at one mean-value k-point, away from Γ, VASP relaxed ten defect structures with PBEsol, and then, with r²SCAN, the best at each charge that the defect held. A relaxation stops, often at its first step in the second functional, once it is predicted to gain under 4 meV more in the first or 8 meV in the second, and that gain is counted. One that runs out of steps may have up to 50 meV left. The size correction (after Kumagai and Oba) uses a static permittivity of 14 to 24 by axis. Of three sites it is on the one that is lowest at a charge of +1, by 0.69 and 0.74 eV in PBEsol. Its other charges were started only there, and on another site its levels may differ. Of the four sites that Ti has, only three were calculated.", "VASP then ran DD-RSH-CAM on two of the defect's structures and on the perfect cell, with the atoms held. Those are the states that were stable in r²SCAN or might become so, and the hybrid hasn't tested any other charge. The valence-band top is the perfect cell's highest level, moved by r²SCAN's step from its k-point to the true top, and the gap of 4.2 eV is DD-RSH-CAM's by our DFT code. DD-RSH-CAM's share of exact exchange falls from 100% at short range to 19% at long range, which is the inverse of the crystal's electronic permittivity, and is half way between at 0.3 Å. Where a band edge is made of d levels whose shell isn't full, DD-RSH-CAM's gap can be far too wide: by 1 to 3 eV in the monoxides from MnO to NiO (Liu et al., 2020, J. Phys.: Condens. Matter 32, 015502). In our tests it is 0.7 eV too wide in TiO₂, whose shell is empty, and in LiCoO₂, whose cobalt has no moment, it is 6.5 eV where HSE06 gives 4.2. Our DFT code then ran each of VASP's DD-RSH-CAM supercells again, with its own PAW files, starting from VASP's spins, and sought no other spin. The hybrid's energies and forces, the potentials for its size corrections and the perfect cell's levels are all our DFT code's. VASP's runs give only the shapes and heights of the defect's orbitals, which decide whether a state counts, and the atoms' shares of the spin.", "As the Fermi level rises through the gap, the defect's charge goes from +1 to 0. (+1/0) lies 3.03 eV above the valence-band top and 1.21 eV below the conduction-band bottom. No negative state was found to be stable in the gap (but no starting structure put a second electron into the first one's distortion).", "Counting from the valence-band top, the study from r²SCAN's energies, in HSE06's gap of 3.2 eV, has (+1/0) at 2.71 eV. That puts (+1/0) 0.47 eV below HSE06's conduction-band bottom. That study's energy at a charge of 0 isn't plain r²SCAN's, whose self-interaction tends to spread a carrier. The trapped electron's energy is taken from its orbital, as calculated in the same structure without that carrier. That study's figures are by VASP.", "At a charge of +1, it has 5 O at 1.81 to 2.17 Å, where Ti had 5 O at 1.72 to 2.17 Å. At a charge of 0, with one unpaired electron and 95% of the atoms' spin on one Ti, it has 5 O at 1.81 to 2.13 Å, where Ti had 5 O at 1.72 to 2.17 Å.", "At a charge of 0, DD-RSH-CAM leaves a force of 1.7 eV/Å, net of any in the perfect cell, on an atom, so that state might gain up to some tenths of an eV by relaxing. With self-interaction taken out, the study in r²SCAN traps an electron 0.47 eV from the conduction-band bottom, at a charge of 0. Methods can differ by half an eV or more on such a carrier, even on one structure."]}, "run_times": {"this_property": ["Our DFT code, r²SCAN DFPT permittivity and Born charges with their ground state (30 atoms, 60 k-points, 80-point k-mesh for the field's response in a reduced basis): 13 min on 16 vCPUs (AMD EPYC).", "Our DFT code, RPA@r²SCAN dielectric matrix at one q-point with its ground state (30 atoms, 3 k-points, 1,553 empty bands, 150 eV screening cutoff): 57 s on 16 vCPUs (Intel Xeon).", "Our DFT code, DD-RSH-CAM single point (30 atoms, 36 k-points): 4.5 min on 16 vCPUs (Intel Xeon).", "Our DFT code, DD-RSH-CAM's screened stand-in single point with band energies (30 atoms, 36 k-points, bands at 2 k-points): 7.0 min on 16 vCPUs (AMD EPYC).", "Our DFT code, r²SCAN single point (30 atoms, 36 k-points): 19 s on 4 vCPUs (Intel Xeon).", "Our DFT code, HSE06 single point with band energies (30 atoms, 36 k-points, bands at 2 k-points): 6.9 min on 16 vCPUs (Intel Xeon).", "Our DFT code, r²SCAN single point with band energies (30 atoms, 60 k-points, bands at 4 k-points): 11 s on 16 vCPUs (Intel Xeon).", "Our DFT code, r²SCAN DFPT Γ-point phonons, permittivity and Born charges with their ground state (30 atoms, 60 k-points, 80-point k-mesh for the field's response in a reduced basis): 2.3 h on 16 vCPUs (AMD EPYC).", "pydefect, finite-size charge corrections, 19 runs: 2 to 3 s each on 4 vCPUs, summing to 44 s.", "Our DFT code, DD-RSH-CAM single point of a supercell, 3 runs (90 atoms, 1 k-point): from 6.3 min to 17 min on 4 vCPUs (Intel Xeon), summing to 32 min.", "Its runs, timed or not, include those on the perfect crystal, and the semilocal search for the defect's structures."]}}